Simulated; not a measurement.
{"formula": "ZrInAl", "space_group": "I4_1/amd", "property": "relaxed structure and formation energy", "method": {"name": "r²SCAN", "program": "dft", "known_error": "On alloys and other crystals with few anions or none in our tests, it missed measured formation enthalpies by 0.05 eV per atom and volumes by 1.5% on average. Its competing phases and elements may have used any of our builds. Put on one zero, their energies agreed within 0.13 meV per atom in nine of ten, but about one magnetic run in fifty ended in another state."}, "notes": ["A learned potential took the relaxation's first steps, and DFT finished it. No distortion of lower symmetry was looked for, except any that an order of spins or orbitals brings, so the crystal may be unstable against one.", "The hull is built from a list of measured and predicted phases of these elements, in the same method. Most of those were relaxed by a learned potential and then loosely by DFT, which in a few left the potential's cell as it was.", "In our tests the cohesive energies of 22 transition metals missed by 0.4 eV per atom on average, and a compound carries its elements' errors in proportion.", "The states at the Fermi level are averaged over about 0.1 eV.", "The formation energy is relative to ω-Zr (lower in r²SCAN than its usual form), tetragonal In and fcc Al.", "Our list of phases has no other structure of this formula, so none was compared."], "values": {"formation_energy_eV_per_atom": -0.466, "energy_above_hull_meV_per_atom": 37, "cohesive_energy_eV_per_atom": 4.36, "band_gap_eV": 0.0, "states_at_fermi_level_per_eV_per_atom": 0.26, "unenhanced_sommerfeld_coefficient_mJ_per_K2_per_mol_of_atoms": 0.61, "density_g_per_cm3": 6.47, "volume_Å3_per_atom": 19.92, "magnetic_order": "none", "dimensions_of_bonding": 3, "is_polar": false, "nearest_neighbours_Å": {"Zr–Al": 2.88, "In–In": 3.04}, "neighbours": {"Zr": "4 Al (2 at 2.88 and 2 at 2.89 Å), 6 In (4 at 3.04 and 2 at 3.22 Å) and 2 Zr at 3.41 Å", "In": "2 In at 3.04 Å, 6 Zr (4 at 3.04 and 2 at 3.22 Å) and 4 Al at 3.06 Å [cuboctahedron]", "Al": "4 Zr (2 at 2.88 and 2 at 2.89 Å), 4 Al at 3.03 Å and 4 In at 3.06 Å [cuboctahedron]"}, "lowest_mixture_of_other_formulas": [{"formula": "ZrAl2", "space_group": "P6_3/mmc", "share_of_atoms": 0.5, "formation_energy_eV_per_atom": -0.607, "structure_is_from": "the Materials Project"}, {"formula": "ZrIn2", "space_group": "I4_1/amd", "share_of_atoms": 0.5, "formation_energy_eV_per_atom": -0.4, "structure_is_from": "the Materials Project"}], "energy_above_that_mixture_meV_per_atom": 37}, "structure": {"origin_choice": 2, "cell": {"a": 4.279, "c": 26.111}, "sites": [["Zr", "8e", 0, 0.25, 0.3008], ["In", "8e", 0, 0.25, 0.7912], ["Al", "8e", 0, 0.25, 0.1249]], "relaxed_in": "r²SCAN", "before_relaxation": {"source": "a calculated one, made by putting other elements into a structure from the Materials Project or the Crystallography Open Database and relaxing it with the learned potential PET-OMat", "space_group": "I4_1/amd", "origin_choice": 2, "cell": {"a": 4.301, "c": 26.226}, "sites": [["Zr", "8e", 0, 0.25, 0.3005], ["In", "8e", 0, 0.25, 0.7911], ["Al", "8e", 0, 0.25, 0.1248]]}}, "notes_on_the_results": {"notes": ["No lower state came from starting with parallel spins.", "Its electrons could fill whole bands, but these overlap the next by at least 1.32 eV."]}, "run_times": {"relaxation_and_ground_state": ["The learned potential PET-MAD, first guess at the structure, which DFT may not use (12 atoms): 17 s on 4 vCPUs (AMD EPYC).", "r²SCAN single point, 5 runs (12 atoms): from 8 s (128 k-points, light settings) to 15 s (400 k-points) on 4 vCPUs (AMD EPYC), summing to 63 s.", "r²SCAN relaxation (12 atoms, 144 k-points, 6 steps): 10 s on 16 vCPUs (AMD EPYC).", "r²SCAN single point with band energies (12 atoms, 243 k-points, bands at 127 k-points): 9 s on 16 vCPUs (AMD EPYC).", "Together these used 10 vCPU-minutes."]}}